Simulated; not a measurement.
{"formula": "Cs2PbZr3O8", "space_group": "R3m", "property": "refractive index and optical absorption", "method": {"name": "r²SCAN by independent particles, moved to HSE06's gap, without excitons, local fields, phonons or spin–orbit coupling", "program": "dft", "known_error": "In our tests on 54 crystals with direct gaps over 1.2 eV, it missed the refractive index measured below the gap by 3% on average, while Abbe numbers were about a quarter too high, and absorption near the edge was often only half the measured."}, "notes": ["If p, d or f levels of Pb form a band edge, spin–orbit coupling mixes them, which can shrink the spread between polarisations.", "Coordinates of k are in the reciprocal axes of the conventional cell.", "The remaining notes are on the crystal's structure and ground state.", "The gap in r²SCAN is typically 20 to 30% too narrow, by our tests.", "With spin–orbit coupling a gap in r²SCAN is usually too narrow, so it needn't be nearer the real one than the gap without."], "caution": "Some of these results are doubtful; see the notes after them.", "structure": {"cell": {"a": 6.518, "c": 21.734}, "sites": [["Cs", "3a", 0, 0, 0], ["Cs", "3a", 0, 0, 0.3652], ["Pb", "3a", 0, 0, 0.5961], ["Zr", "9b", 0.1697, 0.8303, 0.8312], ["O", "3a", 0, 0, 0.2174], ["O", "3a", 0, 0, 0.7872], ["O", "9b", 0.1468, 0.8532, 0.1177], ["O", "9b", 0.176, 0.824, 0.5508]], "relaxed_in": "r²SCAN", "starting_structure": "a calculated one from the Alexandria database"}, "values": {"refractive_index_at_long_wavelengths": 1.94, "electronic_permittivity": 3.77, "refractive_index_at_589_nm": 1.99, "refractive_index_at_589_nm_by_polarisation": {"across c": 2.03, "along c": 1.9}, "birefringence_at_long_wavelengths": 0.121, "birefringence_at_589_nm": 0.131, "abbe_number": 28, "onset_of_direct_absorption_at_1_per_μm_eV": 4.75, "onset_above_band_gap_eV": 0.07, "onset_of_direct_absorption_at_10_per_μm_eV": 5.03, "direct_absorption_at_589_nm_per_μm": 0, "efficiency_of_an_ideal_solar_cell_0.5_μm_thick_by_direct_absorption_percent": 0.0}, "ground_state": {"method": "r²SCAN", "program": "dft", "energy_above_hull_meV_per_atom": 50, "magnetic_order": "none"}, "notes_on_the_results": {"notes": ["Every transition is moved up by 0.67 eV, which makes the least direct gap 4.71 eV, as in HSE06. The band gap in HSE06 is 4.68 eV, and without phonons nothing is absorbed between the two.", "The transition across r²SCAN's least direct gap, at the zone-boundary point k = (0, 0, 1.5), is allowed: its Kane energy 2|p|²/m is 1.44 eV, as a mean over polarisations (0.00 across c and 4.3 along c).", "Some polarisation reaches 1 per μm at 4.71 eV, and at 4.98 eV all of them do, a spread of 0.27 eV. By axis, it is first reached at 4.98 eV across c and 4.71 eV along c.", "Up to 12 eV, the mean ε₂, smoothed by 0.1 eV, has peaks of 5.1 at 6.2 eV, 5.1 at 6.9 eV, 3.7 at 8.3 eV and 4.0 at 11.1 eV.", "Spin–orbit coupling, which is left out, narrows the least direct gap by 0.14 eV, and may move the onsets by as much.", "The onsets share the error of HSE06's gap. In our tests on crystals other than halides to which it gave 4 to 6 eV, HSE06 missed 14 measured band gaps by 0.4 eV on average, nearly always too narrow, and 28 edges of absorption by as much, either way."]}, "run_times": {"this_property": ["HSE06 single point with band energies (14 atoms, 25 k-points, bands at 3 k-points): 36 s on 16 vCPUs (Intel Xeon).", "r²SCAN single point with independent-particle optics (14 atoms, 108 k-points, 126 bands, k·p interpolation between the k-points): 88 s on 4 vCPUs (Intel Xeon).", "r²SCAN single point with independent-particle optics (14 atoms, 108 k-points, 1 k-point for the optics, 44 empty bands): 39 s on 4 vCPUs (Intel Xeon).", "Together these used 18 vCPU-minutes."]}}